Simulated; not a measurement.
{"formula": "CaZr2IrO8", "space_group": "Cmmm", "property": "Mössbauer parameters", "of": {"nucleus": "193Ir"}, "method": {"name": "r²SCAN", "program": "dft", "known_error": "These runs use the DFT code's usual PAW data, as the ground state did."}, "notes": ["The hyperfine field rests on the calculated magnetic order, leaves out its orbital and dipolar parts, which can be as large, and isn't given as a value. It has hardly been tested at this nucleus, and may be several times off.", "Spin–orbit coupling is left out, which can move the gradients at and beside Ir. In our tests it moved some heavy elements' by next to nothing, and Bi's in Bi₂Se₃ by over half.", "The gradients are those of the magnetic state, whose order, uneven filling of the orbitals or slight distortion can give a site a gradient or an asymmetry that the structure's symmetry forbids.", "The gradient at Ir depends on how its open d shell is filled, which spin–orbit coupling, left out here, can change. In our tests on four salts of Fe with nearly degenerate d orbitals, the splittings were mostly 1.6 to 3 times too large.", "The remaining notes are on the crystal's structure and ground state.", "The magnetic orders were compared without spin–orbit coupling, which is strong on Ir, and can change which is lowest.", "r²SCAN can choose the wrong magnetic order, or give one to a crystal that really has none."], "caution": "The crystal's structure or ground state is in some doubt; see the notes after the results.", "values": {"sites": {"Ir": {"isomer_shift_mm_per_s": 0.66, "quadrupole_splitting_mm_per_s": 2.42, "Vzz_1e21_V_per_m2": 15.3, "asymmetry": 0.4, "Vzz_axis": "along b (towards a neighbouring O)", "contact_hyperfine_field_T": null}}}, "structure": {"cell": {"a": 6.794, "b": 6.878, "c": 6.548}, "sites": [["Ca", "2a", 0, 0, 0], ["Zr", "4l", 0, 0.5, 0.2457], ["Ir", "2d", 0, 0, 0.5], ["O", "4i", 0, 0.3191, 0], ["O", "4j", 0, 0.2862, 0.5], ["O", "8o", 0.1967, 0, 0.2919]], "relaxed_in": "r²SCAN", "starting_structure": "a calculated one from the Alexandria database"}, "ground_state": {"method": "r²SCAN", "program": "dft", "energy_above_hull_meV_per_atom": 94, "magnetic_order": "antiferromagnetic"}, "notes_on_the_results": {"notes": ["The parameters are for atoms at rest. Velocities are for the γ ray of 73 keV. The splitting has the sign of eQVzz, for the ground level's tabulated quadrupole moment Q of +751 mb (Stone, IAEA, INDC(NDS)-0833, 2021).", "At Ir the calculation gives a contact hyperfine field of size 82.5 T.", "By Löwdin's projections in the DFT code, Ir's d orbitals hold 6.51 electrons, and dxy + dx²−y² − (dxz + dyz)/2 − dz² is −0.03, with z along the axis of Vzz. These counts move charge from anions to cations, so they compare only between sites with like neighbours, and to about 0.03 electron. A positive imbalance makes Vzz more positive, but uneven p orbitals, which aren't counted, often outweigh it.", "The isomer shift is against Ir metal, from the density at the nucleus by a straight line that is fitted to the measured shifts of 7 sites. So few sites make the known error itself unsure, and five of them are complex ions, which we calculated in salts of our own choice.", "The remaining notes are on the crystal's structure and ground state.", "Without a U, the gap in r²SCAN of a compound with moments on an open d shell can be several times too narrow."]}, "run_times": {"this_property": ["r²SCAN single point with electric field gradients (24 atoms, 128 k-points, spin-polarised): 2.5 min on 4 vCPUs (Intel Xeon).", "r²SCAN single point (24 atoms, 128 k-points, spin-polarised): 22 s on 16 vCPUs (AMD EPYC).", "Together these used 16 vCPU-minutes."]}}